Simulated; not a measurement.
{"formula": "Na2Sr2Tl", "space_group": "I4/mmm", "property": "optical response and colour of a metal", "method": {"name": "r²SCAN", "program": "dft", "known_error": "In our tests on 21 metals, its reflectance near 633 nm missed the measured one by 4 percentage points in the median, but by 19 to 28 in copper, TiN and AuAl₂, and in an earlier test by 38 in VN."}, "notes": ["The spectrum is that of independent particles, without local fields or spin–orbit coupling. The free electrons' damping isn't calculated, but taken as 0.1 eV. The transitions between bands are smeared by 0.1 eV, and their lifetimes, which would smooth peaks and dips, are left out.", "A reflectance is a flat surface's at normal incidence, and the colour is that of its mirror reflection in daylight. They and ε are means over polarisations. The film is free-standing and has that mean ε, and the sunlight is AM1.5G. The sphere is far smaller than the wavelength, and a value for a range is a mean over photon energy. The dip is the lowest clear local minimum from 390 to 750 nm, and its place is only rough.", "The lowest plasmon is taken as the first energy at which ε₁ rises through zero with an ε₂ under 2, or under 5 if that zero is sharp. The strongest peak of energy loss can lie far higher."], "values": {"unscreened_plasma_energy_of_free_electrons_eV": 4.0, "least_unscreened_plasma_energy_over_polarisations_eV": 3.84, "polarisation_of_plasmon_and_onset": "none, as they are those of the mean ε", "lowest_plasmon_eV": 6.61, "interband_onset_eV": null, "reflectance_percent": {"450 nm": 53, "550 nm": 67, "633 nm": 72, "650 nm": 72}, "permittivity_at_633_nm": {"ε1": -7.8, "ε2": 5.0}, "dip_in_reflectance": {"wavelength_nm": 410, "reflectance_percent": 42}, "interband_ε2": {"0.5 eV": 67, "0.75 eV": 30, "1 eV": 21, "1.25 eV": 11, "1.5 eV": 7.5, "2 eV": 4.6, "3 eV": 3.0, "5 eV": 2.0}, "plasmonic_quality_−ε1/ε2_at_633_nm": 1.6, "colour_CIELAB": {"L*": 85, "a*": 0, "b*": 12, "C*": 12}, "sunlight_absorbed_by_an_opaque_piece_percent": 29, "daylight_through_a_10_nm_film_percent": 61, "width_of_hyperbolic_range_eV": 0.0, "absorption_of_a_small_sphere_in_water_um2_per_um3": {"400 to 700 nm": 62, "700 to 1350 nm": 6.5}, "mean_interband_ε2_from_800_to_2500_nm": 24}, "structure": {"cell": {"a": 4.118, "c": 23.262}, "sites": [["Na", "4e", 0, 0, 0.2048], ["Sr", "4e", 0, 0, 0.4174], ["Tl", "2a", 0, 0, 0]], "relaxed_in": "r²SCAN", "starting_structure": "a calculated one from the Alexandria database"}, "ground_state": {"method": "r²SCAN", "program": "dft", "energy_above_hull_meV_per_atom": 19, "magnetic_order": "none"}, "notes_on_the_results": {"notes": ["The free electrons' plasma energy is 4.00 eV (4.1 across c and 3.8 along c). With the transitions between bands, the lowest plasmon lies at 6.61 eV, where the mean ε₁ rises through zero and ε₂, with the free electrons' part, is 0.75. By axis, the lowest plasmons are: 6.20 eV across c and 6.53 eV along c.", "Up to 8 eV, the mean ε₂ of the transitions between bands has a local peak of 1.1 at 7.2 eV. It is already over 1 at 0.3 eV, the lowest energy that is looked at, so no onset is given. A clear window, in which it stays under 1 just above the plasmon, is looked for only where the plasmon lies under 5 eV.", "At 633 nm, depending on the polarisation, it reflects 72% across c and 70% along c, a contrast of 2 points.", "Between 0.5 and 5 eV, a small sphere of it in water absorbs with its most prominent peak at 3.24 eV, where its cross-section for each volume is 99 μm² per μm³ and ε is −2.3 + 2.6i for the polarisation that absorbs most. By 5 eV that cross-section has risen further, to 132. The sphere's plasmon needs ε₁ near −3.5 and a small ε₂.", "From 7.76 eV to 8 eV, the highest that is looked at, ε₁ is negative for one polarisation and positive for another, and that is the widest of several such stretches. But to count as hyperbolic it has to be larger in size than ε₂ in both, and no such range is 0.05 eV wide. Within that stretch it comes nearest at 7.84 eV, where ε is 0.02 + 0.75i across c and −0.19 + 0.65i along c."]}, "run_times": {"this_property": ["r²SCAN single point with independent-particle optics (5 atoms, 324 k-points, 162-point k-mesh for the optics, 90 bands, k·p interpolation between the k-points): 57 s on 4 vCPUs (Intel Xeon)."]}}